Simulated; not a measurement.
{"formula": "MnPt2Al8", "space_group": "Immm", "property": "plasma frequency and Fermi velocity", "method": {"name": "r²SCAN", "program": "The DFT code and BoltzTraP2 26.3.1", "known_error": "In our tests on 28 metals, its plasma frequencies missed the measured ones by 13% in the median and were mostly too high, most of all in the magnets Fe and FeSn, at 1.7 and 2.6 times the measured."}, "notes": ["BoltzTraP2 interpolated the bands from 10610 irreducible k-points. The sums over the Fermi surface are at 300 K, without spin–orbit coupling. The plasma frequency is Drude's, unscreened. All electrons are taken to have one mean free path λ, which isn't calculated. Correlations that make electrons heavier are left out.", "These are the figures of the magnetic order that is given, and can change much with that order.", "The remaining notes are on the crystal's structure and ground state.", "r²SCAN can give a metal moments that are too large, or that the real one lacks, and can choose the wrong order."], "caution": "The crystal's structure or ground state is in some doubt; see the notes after the results.", "values": {"plasma_frequency_eV": 3.24, "rms_fermi_velocity_1e5_m_per_s": 4.68, "resistivity_times_mean_free_path_1e-16_ohm_m2": 23.7, "lowest_plasma_frequency_eV": 2.93, "highest_plasma_frequency_eV": 3.57, "resistivity_times_mean_free_path_along_best_axis_1e-16_ohm_m2": 19.2, "resistivity_times_mean_free_path_along_worst_axis_1e-16_ohm_m2": 29.0}, "structure": {"cell": {"a": 3.998, "b": 7.242, "c": 11.546}, "sites": [["Mn", "2a", 0, 0, 0], ["Pt", "4i", 0, 0, 0.3119], ["Al", "4h", 0, 0.2046, 0.5], ["Al", "4j", 0.5, 0, 0.1495], ["Al", "8l", 0, 0.2723, 0.158]], "relaxed_in": "r²SCAN", "starting_structure": "a calculated one from the Alexandria database"}, "ground_state": {"method": "r²SCAN", "program": "dft", "energy_above_hull_meV_per_atom": 77, "magnetic_order": "antiferromagnetic"}, "notes_on_the_results": {"notes": ["The plasma frequency is 3.57 eV along c, 3.19 along a and 2.93 along b, with a root mean square of 3.24. On their own k-mesh, these sums have 0.28 states per eV and atom at the Fermi level.", "The resistivity times λ is 19.2 × 10⁻¹⁶ Ω m² along c, 25.1 along a and 29.0 along b, with a harmonic mean of 23.7.", "The remaining notes are on the crystal's structure and ground state.", "In its magnetic order, a distortion strains the crystal by up to 0.3%, which is averaged out in the structure that is given."]}, "run_times": {"this_property": ["r²SCAN single point with band energies, 35 runs (22 atoms, 288 k-points, spin-polarised): from 23 s (bands at 72 k-points) to 4.2 min (bands at 590 k-points) on 16 vCPUs, summing to 58 min.", "BoltzTraP2, band interpolation and Boltzmann transport, 4 runs (22 atoms, 14 bands): from 4 s (72 irreducible k-points) to 11 s (1,292 irreducible k-points) on 4 vCPUs (AMD EPYC), summing to 26 s.", "BoltzTraP2, band interpolation and Boltzmann transport, 2 runs (22 atoms, 14 bands): 33 s (3,525 irreducible k-points) and 5.5 min (10,610 irreducible k-points) on 32 vCPUs (Intel Xeon).", "Together these used 19 vCPU-hours."]}}